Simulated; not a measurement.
{"formula": "Nb3W(PO4)6", "space_group": "R3", "property": "orbital make-up of the electronic states", "method": {"name": "r²SCAN+U (U = 3 eV on W), with Löwdin's projections of the states", "program": "our DFT code", "known_error": "In our tests on eleven compounds of Cr to Ni, VASP's U, which acts on other orbitals than our DFT code's, gave the d states 1 to 9 points more of the valence edge, in one made the lowest empty state another band's, and moved the d states' centre up by up to 0.4 eV and the anion's p down by up to 0.6 in the five where those were compared, while another choice of orbitals often changes a share by 10 to 60% of itself."}, "notes": ["Our DFT code projects the states on free atoms' orbitals, made orthogonal by Löwdin's method, and our own script averages over energy, so counts and shares are approximate.", "A shell's centre is the mean energy of the middle 80% of its filled states, over all its element's atoms, and its marks are the means around their 10% and 90% points. Its count includes its share of the bonds, so a formally empty shell has one too.", "What a shell has below the lowest energy that is counted, as in the 2s bands of N, O and F, is left out, so its count can be short.", "Energies are from the valence-band top, and states are counted down to −12 eV. A shell may have gaps between its marks, so its centre is a mean and needn't be a level. Weight in a distant band can pull a mark far out, and the centre too.", "The U lowers the filled states of the shell that it acts on and raises the empty ones, so these figures depend on its size.", "The shares of the highest filled and the lowest empty state are means over any states that are degenerate with them. Those within 0.3 eV can differ, since a flatter band nearby can outweigh that state.", "The rest of the states lies in shells that aren't named, such as most elements' outer s, or in no orbital, as between the atoms. Most metals' empty p shells aren't projected on, so their neighbours' counts and shares take in part of that weight.", "These states are calculated without spin–orbit coupling, which would split W 5d.", "The remaining notes are on the crystal's structure and ground state.", "The gap in r²SCAN+U may be too narrow, but a U on Mo or W can also open a gap in a crystal that is really a metal.", "The magnetic orders were compared without spin–orbit coupling, which is strong on W, and can change which is lowest.", "r²SCAN+U can choose the wrong magnetic order, or give one to a crystal that really has none."], "caution": "The crystal's structure or ground state is in some doubt; see the notes after the results.", "structure": {"cell": {"a": 8.7, "c": 22.316}, "sites": [["Nb", "3a", 0, 0, 0], ["Nb", "3a", 0, 0, 0.2163], ["Nb", "3a", 0, 0, 0.4987], ["W", "3a", 0, 0, 0.7154], ["P", "9b", 0.0042, 0.7209, 0.1075], ["P", "9b", 0.0515, 0.3829, 0.2754], ["O", "9b", -0.0011, 0.1879, 0.2634], ["O", "9b", 0.0205, 0.1943, 0.5519], ["O", "9b", 0.0485, 0.8456, 0.053], ["O", "9b", 0.056, 0.836, 0.7689], ["O", "9b", 0.1706, 0.446, 0.3289], ["O", "9b", 0.1504, 0.6621, 0.8307], ["O", "9b", 0.175, 0.4578, 0.6187], ["O", "9b", 0.1615, 0.6866, 0.1153]], "relaxed_in": "r²SCAN+U (U = 3 eV on W)", "starting_structure": "a calculated one from the Materials Project"}, "values": {"filled_shells": {"Nb 4d": {"electrons_per_atom": 2.5, "centre_eV": -7.09, "lower_mark_eV": -10.8, "upper_mark_eV": -4.3}, "W 5d": {"electrons_per_atom": 3.9, "centre_eV": -2.63, "lower_mark_eV": -7.9, "upper_mark_eV": 0.0}, "P 3p": {"electrons_per_atom": 1.0, "centre_eV": -7.67, "lower_mark_eV": -9.4, "upper_mark_eV": -4.6}, "O 2p": {"electrons_per_atom": 5.0, "centre_eV": -5.46, "lower_mark_eV": -9.2, "upper_mark_eV": -3.1}}, "shares_within_0.3_eV_of_the_valence_band_top_percent": {"W 5d": 66, "O 2p": 25, "P 3p": 3, "Nb 4d": 3, "the rest": 3}, "shares_within_0.3_eV_of_the_conduction_band_bottom_percent": {"Nb 4d": 69, "O 2p": 20, "P 3p": 5, "the rest": 6}, "shares_of_the_highest_filled_state_percent": {"W 5d": 67, "O 2p": 26, "P 3p": 3, "Nb 4d": 2, "the rest": 3}, "shares_of_the_lowest_empty_state_percent": {"Nb 4d": 70, "O 2p": 16, "P 3p": 7, "the rest": 7}, "other_spins_edge_below_the_valence_band_top_eV": 2.65, "other_spins_edge_above_the_conduction_band_bottom_eV": 0.04, "top_and_bottom_have_opposite_spins": false}, "ground_state": {"method": "r²SCAN+U", "program": "our DFT code", "energy_above_hull_meV_per_atom": 0, "magnetic_order": "ferromagnetic", "kind_of_order_is_decided_in_this_method": false}, "notes_on_the_results": {"notes": ["The remaining notes are on the crystal's structure and ground state.", "The magnetic order is undecided, since the lowest states are too close to rank with confidence. The spins lie 8.7 Å or more apart and hardly couple, so they would be paramagnetic at all but the lowest temperatures."]}, "run_times": {"this_property": ["Our DFT code, r²SCAN+U single point with density of states (34 atoms, 4×4×4 k-mesh, 8×8×8 k-mesh for the density of states, spin-polarised): 4.6 min on 16 vCPUs (AMD EPYC)."]}}